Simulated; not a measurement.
{"formula": "MgHf2Ti3N6", "space_group": "C2/m", "property": "band gap", "method": {"name": "HSE06, without phonons or spin–orbit coupling", "program": "dft", "known_error": "In our tests HSE06 closed several narrow gaps, of up to 0.3 eV, and an optical one of 0.75 eV. A zero can also be false where the real crystal has a lower symmetry."}, "notes": ["The calculation keeps the crystal's symmetry, so it could miss a gap that needs orbitals or charges to order, or atoms to pair."], "structure": {"cell": {"a": 13.444, "b": 3.08, "c": 6.158, "beta": 103.48}, "sites": [["Mg", "2a", 0, 0, 0], ["Hf", "4i", 0.3377, 0, 0.6726], ["Ti", "2c", 0, 0, 0.5], ["Ti", "4i", 0.3405, 0, 0.1743], ["N", "4i", 0.1657, 0, 0.588], ["N", "4i", 0.1678, 0, 0.0755], ["N", "4i", 0.4977, 0, 0.2522]], "relaxed_in": "r²SCAN", "starting_structure": "a calculated one from the Alexandria database"}, "values": {"band_gap_eV": 0.0}, "ground_state": {"method": "r²SCAN", "program": "dft", "energy_above_hull_meV_per_atom": 41, "band_gap_eV": 0.0, "band_gap_with_spin_orbit_eV": 0.0, "magnetic_order": "none"}, "run_times": {"this_property": ["HSE06 single point with band energies (12 atoms, 135 k-points, bands at 13 k-points): 35 s on 16 vCPUs (AMD EPYC).", "HSE06 single point (12 atoms, 135 k-points): 17 s on 16 vCPUs (AMD EPYC).", "Together these used 14 vCPU-minutes."]}}